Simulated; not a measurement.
{"material": "amorphous Al₇₇La₂₃ oxide", "family": "silicate glasses and oxynitrides", "design": {"base": "Al", "second": "La", "second_percent": 23, "third": null, "third_percent": 0, "fourth": null, "fourth_percent": 0, "nitrogen": 0}, "nominal_atomic_percent": {"Al": 30.8, "La": 9.2, "O": 60.0}, "method": "One cell of this glass, which learned potentials quenched from the melt and DFT then relaxed. One cell's values scatter about the glass's. Springs kept the hot anions from pairing. So fast a quench leaves more disorder than a real glass has, and the composition may really crystallise or unmix. VASP then calculated the cells in r²SCAN+rVV10 at one k-point, without spin. A learned potential proposes how the ions follow a strain or a field, and directions in which it slides are pinned. That can leave one cell's modulus a fifth too high. The moduli are Voigt's averages, an upper bound. Neighbours are counted within 1.32 times the cation's usual distance to its three nearest anions, and their means are over the cations. The mean bond length averages each kind of bond's median. The formation energy is from the elements' crystals and molecules, with no correction. The electrons' responses are plain r²SCAN's. The spectrum is of independent electrons on a finer mesh, with the empty bands raised by HSE06's shift. Tauc's line is fitted where α is 30,000 to 200,000 per cm, and no gap is given where it ends well below the cells' lowest transitions. The index is at 633 nm, from ε∞ in a finite field, with that spectrum's dispersion.", "check_against_measurements": {"summary": "Against measurements on dense films and bulk glasses of oxides and oxynitrides, this method's mean error, and its root-mean-square error in a change, were: density 1% low and 5% (45 cases); Young's modulus 18% low and 21% (29 cases); index 1% high and 3% (34 cases); dielectric constant κ 3% low and 37% (76 cases); Tauc gap 13% low and 23% (31 cases, and 1 with no value). Over amorphous materials of all sorts, they were 1% high and 2% for 50 bond lengths, and 1% high and 13% for 53 coordination numbers. No formation energy or thermal conductivity was compared.", "properties": {"density": {"bar": "met", "least_change_taken_as_resolved": "12%"}, "Young's modulus": {"bar": "missed, with an error in a change of 21% (23% among films), against a bar of 11% and 64% for predicting no change", "least_change_taken_as_resolved": "26%"}, "refractive index": {"bar": "missed, with an error in a change of 4.1% among films, against a bar of 3.5% and 19% for predicting no change", "least_change_taken_as_resolved": "7%"}, "dielectric constant κ": {"bar": "missed, with an error in a change of 37% (45% among films), against a bar of 15% and 90% for predicting no change", "least_change_taken_as_resolved": "57%"}, "Tauc gap": {"bar": "missed, with an error in a change of 23%, against a bar of 9% and 39% for predicting no change", "least_change_taken_as_resolved": "26%"}, "mean bond length": {"bar": "missed, with an error in a change of 2.7% among films, against a bar of 2% and 22% for predicting no change", "least_change_taken_as_resolved": "4%"}, "mean coordination number": {"bar": "missed, with an error in a change of 13% (15% among films), against a bar of 10% and 69% for predicting no change", "least_change_taken_as_resolved": "17%"}}}, "atoms_in_the_cell": {"Al": 31, "La": 9, "O": 60}, "density_g_per_cm3": 4.008, "youngs_modulus_gpa": 100.876, "mean_coordination": 5.0, "mean_bond_length_angstrom": 2.026, "formation_energy_ev_per_atom": -3.362, "bulk_modulus_gpa": 72.995, "shear_modulus_gpa": 39.725, "failures": [], "structure_from_the_learned_potential": {"cubic_cell_side_angstrom": 10.835, "positions_angstrom": {"Al": [[7.231, 5.538, 2.74], [2.875, 3.197, 4.647], [10.42, 0.542, 1.929], [5.862, 7.992, 0.686], [2.96, 8.977, 5.526], [5.174, 5.272, 0.912], [3.633, 7.84, 8.434], [2.24, 1.822, 2.059], [8.571, 5.814, 8.123], [10.164, 10.592, 9.388], [0.549, 7.469, 9.337], [6.813, 8.42, 3.162], [5.873, 5.332, 9.229], [5.501, 0.039, 6.903], [9.407, 8.123, 4.094], [2.349, 3.645, 7.764], [5.064, 2.837, 2.362], [8.565, 5.475, 5.108], [0.046, 9.163, 6.702], [3.063, 5.997, 5.772], [0.528, 2.41, 10.049], [3.127, 3.881, 10.776], [8.098, 3.016, 9.207], [7.486, 8.999, 8.798], [5.108, 2.635, 9.007], [0.739, 5.753, 4.079], [10.82, 2.751, 3.899], [1.394, 8.553, 2.873], [0.517, 6.121, 6.721], [10.214, 3.365, 7.24], [2.906, 7.038, 0.348]], "La": [[4.758, 10.695, 3.521], [10.112, 4.617, 0.86], [7.152, 0.321, 0.428], [2.323, 9.974, 0.092], [9.483, 8.213, 0.871], [6.02, 3.526, 5.805], [8.878, 0.709, 5.885], [2.348, 0.583, 7.522], [6.127, 7.355, 6.314]], "O": [[7.696, 5.375, 6.607], [5.933, 4.36, 2.159], [0.041, 4.358, 3.118], [0.698, 1.776, 1.205], [3.573, 7.686, 6.589], [8.037, 7.002, 4.383], [7.722, 4.797, 9.299], [1.528, 9.75, 6.068], [8.665, 2.601, 7.58], [0.227, 7.634, 7.609], [10.357, 6.484, 10.322], [2.335, 4.854, 4.434], [1.523, 6.903, 5.353], [4.167, 8.235, 0.228], [6.237, 9.444, 7.632], [6.015, 8.942, 4.593], [2.079, 5.282, 7.207], [7.165, 8.764, 10.542], [7.675, 4.415, 4.072], [10.409, 2.75, 5.61], [6.61, 0.974, 5.847], [3.5, 2.914, 1.424], [0.124, 9.063, 9.939], [2.288, 7.102, 9.5], [5.994, 1.421, 2.117], [1.721, 2.216, 3.719], [2.934, 2.786, 6.347], [6.001, 9.427, 1.881], [10.174, 5.094, 7.756], [3.099, 0.327, 1.885], [1.362, 3.88, 10.648], [8.117, 7.492, 8.168], [9.454, 0.003, 0.551], [1.709, 7.831, 1.292], [0.797, 2.844, 8.168], [4.056, 10.392, 5.915], [6.694, 2.13, 9.772], [5.019, 6.72, 8.462], [8.428, 10.456, 9.022], [10.271, 5.655, 5.334], [0.042, 7.378, 3.308], [5.596, 3.994, 7.974], [4.438, 2.682, 4.011], [0.454, 9.902, 2.28], [10.502, 10.644, 7.569], [6.149, 6.957, 2.368], [4.745, 5.486, 5.558], [8.485, 8.991, 2.871], [9.647, 9.134, 5.473], [3.134, 9.53, 8.717], [0.881, 0.718, 9.676], [3.26, 2.984, 9.146], [3.412, 5.485, 0.869], [2.861, 8.853, 3.784], [4.982, 4.104, 10.388], [4.783, 1.166, 8.044], [9.799, 1.412, 3.341], [9.597, 2.8, 10.163], [6.073, 6.344, 10.767], [8.587, 6.0, 1.74]]}}, "structure_relaxed_by_dft": {"cubic_cell_side_angstrom": 10.807, "positions_angstrom": {"Al": [[7.233, 5.496, 2.789], [2.872, 3.183, 4.642], [10.401, 0.552, 1.905], [5.838, 7.999, 0.621], [2.946, 8.944, 5.51], [5.208, 5.355, 0.987], [3.623, 7.819, 8.423], [2.251, 1.821, 2.058], [8.574, 5.814, 8.131], [10.127, 10.585, 9.363], [0.54, 7.45, 9.29], [6.744, 8.331, 3.133], [5.869, 5.325, 9.23], [5.465, 0.036, 6.911], [9.344, 8.057, 4.076], [2.361, 3.647, 7.769], [5.074, 2.827, 2.357], [8.548, 5.411, 5.122], [0.025, 9.138, 6.663], [3.066, 5.978, 5.746], [0.555, 2.412, 10.038], [3.142, 3.918, 10.787], [8.074, 3.005, 9.181], [7.477, 8.999, 8.762], [5.089, 2.648, 9.011], [0.74, 5.743, 4.053], [10.786, 2.752, 3.882], [1.389, 8.546, 2.871], [0.53, 6.105, 6.693], [10.197, 3.348, 7.23], [2.886, 7.029, 0.343]], "La": [[4.762, 10.666, 3.538], [10.059, 4.609, 0.835], [7.141, 0.337, 0.434], [2.302, 9.961, 0.082], [9.485, 8.188, 0.88], [6.003, 3.487, 5.816], [8.843, 0.706, 5.86], [2.303, 0.583, 7.486], [6.11, 7.32, 6.313]], "O": [[7.688, 5.358, 6.621], [5.97, 4.318, 2.146], [0.031, 4.354, 3.096], [0.725, 1.763, 1.177], [3.566, 7.662, 6.574], [7.972, 6.902, 4.326], [7.724, 4.783, 9.294], [1.501, 9.728, 6.012], [8.631, 2.602, 7.547], [0.23, 7.619, 7.567], [10.307, 6.463, 10.261], [2.323, 4.831, 4.419], [1.534, 6.894, 5.32], [4.146, 8.222, 0.154], [6.189, 9.408, 7.632], [5.976, 8.874, 4.575], [2.085, 5.27, 7.181], [7.16, 8.779, 10.502], [7.674, 4.33, 4.098], [10.388, 2.753, 5.594], [6.572, 0.95, 5.831], [3.509, 2.907, 1.431], [0.109, 9.044, 9.889], [2.269, 7.071, 9.468], [6.011, 1.406, 2.13], [1.71, 2.208, 3.712], [2.945, 2.785, 6.346], [5.952, 9.361, 1.867], [10.163, 5.079, 7.731], [3.11, 0.325, 1.881], [1.371, 3.901, 10.637], [8.109, 7.49, 8.145], [9.451, 0.01, 0.515], [1.685, 7.836, 1.274], [0.808, 2.837, 8.156], [4.032, 10.368, 5.911], [6.67, 2.142, 9.782], [4.998, 6.69, 8.44], [8.396, 10.47, 8.963], [10.245, 5.664, 5.311], [0.031, 7.366, 3.289], [5.591, 3.991, 7.974], [4.433, 2.658, 4.002], [0.438, 9.881, 2.275], [10.474, 10.623, 7.536], [6.065, 6.857, 2.341], [4.743, 5.457, 5.524], [8.416, 8.919, 2.853], [9.574, 9.079, 5.456], [3.101, 9.507, 8.672], [0.889, 0.721, 9.633], [3.256, 2.991, 9.162], [3.427, 5.513, 0.926], [2.869, 8.831, 3.764], [4.976, 4.15, 10.397], [4.77, 1.172, 8.054], [9.769, 1.422, 3.306], [9.578, 2.769, 10.128], [6.099, 6.363, 10.719], [8.561, 5.991, 1.754]]}}, "run_times": ["melt and quench on the learned potential PET-MAD-S 1.6, 6 runs (100 atoms): 6,902 to 7,239 s each on 4 vCPUs (AMD EPYC).", "r²SCAN+rVV10 relaxation in VASP, 6 runs (100 atoms): 236 to 939 s each on 16 vCPUs (AMD EPYC, Intel Xeon).", "r²SCAN response to a field in VASP, 4 runs (100 atoms): 1,166 to 2,790 s each on 16 vCPUs (AMD EPYC, Intel Xeon).", "r²SCAN+rVV10 force constants in VASP, 4 runs (100 atoms): 742 to 1,146 s each on 16 vCPUs (AMD EPYC, Intel Xeon).", "r²SCAN+rVV10 elastic constants in VASP, 5 runs (100 atoms): 1,005 to 1,650 s each on 16 vCPUs (AMD EPYC, Intel Xeon).", "HSE06 levels in VASP, 4 runs (100 atoms): 124 to 344 s each on 16 vCPUs (AMD EPYC, Intel Xeon).", "r²SCAN optical spectrum in VASP, 4 runs (100 atoms): 496 to 924 s each on 16 vCPUs (AMD EPYC).", "r²SCAN+rVV10 elastic constants in VASP, with no result: 928 s on 16 vCPUs (Intel Xeon)."]}